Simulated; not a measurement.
{"defect": "a vacancy of Si", "passivant": "4 H", "place": "3.4 Å into the Si from interface 1, Si(001) under Si₄O₅N₂", "stack": "Si₄O₅N₂ on Si(001)", "series": ["H at one Si vacancy (at Si94, a vacancy of Si) in a stack of Si₄O₅N₂ on Si(001), by the number of passivating atoms"], "model": "The clean cell has 236 atoms and is 11.5 × 11.5 Å in the plane. It repeats 18 Å of Si and 11 Å of amorphous Si₄O₅N₂, with no vacuum. In the plane the Si has r²SCAN's lattice constant (a = 5.444 Å). The film is one small, fully bonded network of about 2.4 g/cm³, which stands in for the glass. The channel's atoms with one, two and three bonds to O or N number 4, 4 and 1 at interface 1, and 4, 5 and 3 at interface 2. The cell is one of 48 networks that were annealed by switching bonds under a model of springs, with six H atoms on chosen sorts of site. The learned potential PET-MAD relaxed the lowest, and r²SCAN chose among eight for a low energy, a clean gap, a small field in the channel and a usual density. The cell was aged until 47 anneals and pushes with PET-MAD proposed nothing that r²SCAN put 0.01 eV lower. r²SCAN then relaxed its atoms and its period. A real interface has many local structures, and this is only one.", "method": "Plane-wave PAW DFT in our DFT code, with waves that fade out about a cutoff of 510 eV and end at 561, the one k-point (¼, ¼, ¼) and 0.01 eV of Gaussian smearing. The meta-GGA r²SCAN and the screened hybrid HSE06 each relaxed all the atoms, at a fixed lattice. The learned potential PET-MAD, which knows no charge, relaxed 66 starts of the bare defect and 60 with the passivant, and proposed their forms. Rough neutral single points, and then the relaxed states' orbitals, suggested which charges could be stable with the Fermi level between about -0.3 and 1.4 eV on HSE06's scale below. No charge past ±4 was tried, nor past ±2 in a cell that differs from the clean one only by an O atom or an added H. r²SCAN relaxed the likeliest forms, and any that were built by rule, with the charge +2, +1, 0, −1, −2, −3 or −4 when bare and +2, +1, 0 or −2 with the passivant. In each charge that the bare defect or the passivated one held, it also relaxed any new form among the lowest two that another learned potential found from those forms and 32 or more distortions. For the bare and the passivated defect that search had two rounds, whose starts and forms are counted together, repeats included. The second had more and other distortions, and handed up to twice as many forms to r²SCAN. HSE06 relaxed the lowest of them, and further starts. Each charge's lowest state was then solved again with a free spin and a search for lower electronic states. A charge counts only if it stays at the defect, and its periodic images are removed by this study's own solution of Komsa and Pasquarello's model for layered dielectrics. The single points are only of the charges that HSE06 holds. So small a cell can't show a shallow level. A layer's band edges are calculated apart, in the same functional on a k-mesh, and lined up by the potential at its inner atoms. They are the bulk material's, and lack a thin layer's confinement, though a monolayer's are those of the lone sheet. A crystal's have r²SCAN's shift from spin–orbit coupling, which nothing else has, and a glass's lie in the tails of its bands. No energy has vibrations or temperature.", "known_errors": "Against 10 measured activation energies of H₂'s reaction with dangling bonds and of the H's loss, with zero-point terms, HSE06 was 0.35 eV off on average (16% of their size). That missed our marks, but beat predicting no change between like cases. The others' mean misses were: HISS 0.36 eV (17%), r²SCAN 0.39 eV (18%). At the Si and Ge of a channel, its barriers counted from H₂ in the gas were on average 0.33 eV too low (21%), and its energies to free an H atom 0.48 eV too high (18%). Some of the measured barriers count from H₂ dissolved in the oxide, which could move that first error by 0.1 eV (6%) either way. Those are all in Si, SiGe, SiC or SiO₂, and no other material's, passivant's or step's energy was checked. r²SCAN's anharmonic X–H stretches were on average 2.6% from 12 measured ones, some of them on free surfaces. That failed our check, as it did no better between like cases than predicting no change. Against 10 measured levels of dangling bonds at Si and SiC under SiO₂, HSE06 was 0.58 eV off on average (28% of the gap). That failed our check, as it did no better between like cases than predicting no change. On Si its +1/0 levels were on average 0.31 eV too low (28%), and its 0/−1 levels 0.13 eV too high (12%). On SiC those of a C adatom over a second-layer C, which may not be the measured centre, were 2.01 eV too high (62%). Against 46 measured levels of main-group defects in bulk crystals, placed in the middle of such stacks' channels, HSE06 gave a value for 43, and was 0.13 eV off on average (7% of the gap). That missed our marks, but beat predicting no change between like cases. Against 24 measured levels of transition metals placed likewise, HSE06 was 0.18 eV off on average (13% of the gap). That passed our check. Against 9 measured levels in insulators, which are less surely assigned, HSE06 gave a value for 7, and was 0.54 eV off on average (8% of the insulator's calculated gap), mostly too low. That missed our marks, but beat predicting no change between like cases. Against 36 measured valence offsets at insulators, HSE06 was 0.73 eV off on average (36% of their size), mostly too low. That missed our marks, but beat predicting no change between like cases. HSE06's isotropic hyperfine couplings were a median of 22% from 9 measured ones. That missed our marks, but beat predicting no change between like cases. A 4×4 k-mesh moved r²SCAN's formation energies of seven defects by up to 0.03 eV (about 1%) in a stack on Si that is 12 Å wide, and a Si vacancy's by 0.18 eV (about 5%) in one of 11 Å. The search for forms had one round unless the method says two, and it can miss a lower one, above all in a glass. After one round, a harder search put some charge over 0.1 eV lower in r²SCAN in 18 of 70 random defects, by 0.55 eV on average (19% of those formation energies) and up to 1.3. After two, a third round did so in 8 of 50 others, by 0.47 eV on average (23% of those formation energies) and up to 1.0. A state with fewer than two unpaired electrons had our DFT code's light search for lower electronic states, and its standard one lowered none of 180 such states. In 139 defects, VASP's r²SCAN levels on the same structures differed by 0.02 eV on average (0.8% of the first layer's HSE06 gap). In 73 cases drawn at random, a wider search from another seed found a passivated form over 0.1 eV lower in r²SCAN for 21, by up to 3.44 eV (74% of its binding energy). In 69 cases, VASP's r²SCAN binding energy on the same structures differed by 0.03 eV on average (0.5%).", "notes": ["The lone interstitial: In HSE06's charge +1 it brings the new bonds Si75–H237 and Si84–H237. In HSE06's charge −1 it brings the new bond Si75–H237.", "Where a charge has rebonded, that goes into its binding and reaction energies too.", "Bare: In HSE06's charge −3 every held start rebonded, so that the defect left the site at which it was made, or spread into the glass. A level to a charge that stayed includes that rearrangement, which needn't be undone when the carrier returns.", "Bare: In r²SCAN charge +2 lies 0.63 eV lower, by its relaxation alone, once the defect has moved to a site nearby, which isn't counted here.", "Bare: In r²SCAN charge +1 lies 0.58 eV lower, by its relaxation alone, once the defect has moved to a site nearby, which isn't counted here.", "Bare: In r²SCAN charge 0 lies 0.37 eV lower, by its relaxation alone, once the defect has moved to a site nearby, which isn't counted here.", "Bare: In r²SCAN charge −1 lies 0.28 eV lower, by its relaxation alone, once the defect has moved to a site nearby, which isn't counted here.", "Bare: In r²SCAN charge −2 lies 0.20 eV lower, by its relaxation alone, once the defect has moved to a site nearby, which isn't counted here.", "Bare: In charge −2 the atoms ended in different forms in HSE06 and r²SCAN, so part of their difference is one of structure.", "Bare: HSE06's charge 0 has opposed spins, and is a broken-symmetry state.", "Bare: At a level outside the gap of Si, one of the two charges would in time give its carrier to those bands. It stays at the defect here, since this thin cell's gap is wider or its own atoms hold it.", "With the passivant: Other charges were tried only in r²SCAN, which gave none that HSE06 took up. This cell can't show a shallow level.", "The interstitial H that some binding energies count from isn't at the named place in every charge. In HSE06 its charge −1 lies 7.4 Å into the Si.", "Bare: In a separate study of the same states, a cell of twice the area moved HSE06's level −1/−2 by -0.13 eV (11% of the gap) and −2/−3 by +0.14 eV (13% of the gap). So the levels aren't converged to better than that."], "conventions": "Edges, levels and orbitals count from each functional's own valence edge of Si, where that layer comes nearest to the bare defect, though a lone interstitial inside that layer counts from the edge at its own place. A built-in field makes that edge vary with depth, which moves any energy that changes the charge. A binding energy is what it takes to remove the passivant, and a reaction energy is negative where passivation gives energy off. An energy at an edge or at mid-gap has the Fermi level there in Si, and each defect in its lowest held charge. Atoms keep their numbers in the clean stack, added ones follow those, and z runs across the layers. Each near atom is at its periodic image nearest the defect, so a bond may cross the cell's edge. An IAO charge is an atom's charge in our DFT code's intrinsic atomic orbitals.", "band_edges_eV": {"HSE06": {"Si": {"valence": 0.0}, "amorphous Si₄O₅N₂": {"valence": -2.5, "conduction": 3.5}}, "HISS": {"Si": {"valence": 0.0, "conduction": 1.41}, "amorphous Si₄O₅N₂": {"valence": -2.83, "conduction": 4.03}}, "TASK": {"Si": {"valence": 0.0, "conduction": 1.0}, "amorphous Si₄O₅N₂": {"valence": -2.38, "conduction": 4.24}}, "r²SCAN": {"Si": {"valence": 0.0, "conduction": 0.76}, "amorphous Si₄O₅N₂": {"valence": -2.11, "conduction": 2.93}}, "G₀W₀ from HSE06, in the bulk crystal, on HSE06's scale, with no like correction to the defect's levels": {"known_error": "G₀W₀'s edges aren't shown to be better than the hybrids'. It has no vertex terms or vibrations, its gap of Si is 1.41 eV, or 26% over the 1.12 measured at room temperature, and a start from r²SCAN made seven crystals' gaps 6 to 15% narrower.", "Si": {"valence": -0.55, "conduction": 0.86}}}, "binding_energy_eV": {"against 4 free H atoms": {"with both in charge 0": {"HSE06": 12.64, "HISS": 13.15, "r²SCAN": 12.73}, "at the valence edge": {"HSE06": 12.56, "HISS": 12.95, "r²SCAN": 12.73}, "at mid-gap": {"HSE06": 12.64, "HISS": 13.15, "r²SCAN": 12.73}, "at the conduction edge": {"HSE06": 12.24, "HISS": 12.82, "r²SCAN": 12.5}}, "against 4 separate atoms of interstitial H, as found at one place 5.5 Å into the Si": {"at the valence edge, where HSE06 gives that the charge +1": {"HSE06": 6.33, "r²SCAN": 7.04}, "at mid-gap, where HSE06 gives that the charge +1": {"HSE06": 8.66, "r²SCAN": 8.56}, "at the conduction edge, where HSE06 gives that the charge −1": {"HSE06": 8.17, "r²SCAN": 8.59}}}, "reaction_energy_at_mid-gap_eV": {"exchanging atoms with H₂ molecules": {"HSE06": -3.58, "HISS": -4.1, "r²SCAN": -3.39}}, "effect on the gap of Si": {"bare, it has a deep level in the gap; with the passivant, it is neutral across the gap": ["HSE06", "HISS", "r²SCAN"]}, "lowest_held_charges_as_the_Fermi_level_rises_through_that_gap": {"bare": {"HSE06": ["+1", "0", "−1"], "HISS": ["+1", "0", "−1"], "TASK": ["0", "−1", "−2"], "r²SCAN": ["0", "−1"]}, "passivated": {"HSE06": ["0"], "HISS": ["0"], "r²SCAN": ["0"]}}, "charge_transition_levels_eV": {"bare": {"+2/+1": {"HSE06": -0.14, "HISS": -0.06, "TASK": -0.42, "r²SCAN": -0.25}, "+1/0": {"HSE06": 0.08, "HISS": 0.19, "TASK": -0.18, "r²SCAN": -0.1}, "0/−1": {"HSE06": 0.73, "HISS": 1.08, "TASK": 0.54, "r²SCAN": 0.53}}, "passivated": "No deep level was found."}, "agreement_of_the_functionals": {"spread_of_the_binding_energy_at_mid-gap": "0.51 eV, or 4% of HSE06's binding energy", "all_give_the_reaction_with_the_elements_one_sign": true, "all_give_one_effect_on_the_gap": true}, "bare_at_mid-gap_in_HSE06": [{"charge": "0", "net_spin_moment_mu_B": 0, "atoms": [{"atom": "Si104", "bonds_angstrom": {"Si97": 2.385, "Si113": 2.423, "Si112": 2.473}, "bond_angles_degrees": [92.8, 98.2, 109.3], "iao_charge": -0.06, "iao_charge_in_the_clean_stack": -0.08}, {"atom": "Si84", "bonds_angstrom": {"Si77": 2.382, "Si96": 2.406, "Si75": 2.572}, "bond_angles_degrees": [93.3, 103.0, 109.7], "iao_charge": 0.02, "iao_charge_in_the_clean_stack": 0.01}, {"atom": "Si82", "bonds_angstrom": {"Si91": 2.337, "Si74": 2.338, "Si76": 2.342}, "bond_angles_degrees": [109.6, 111.1, 112.6], "iao_charge": -0.04, "iao_charge_in_the_clean_stack": 0.01}, {"atom": "Si102", "bonds_angstrom": {"Si110": 2.34, "Si95": 2.371, "Si111": 2.382}, "bond_angles_degrees": [95.3, 97.5, 122.1], "iao_charge": -0.14, "iao_charge_in_the_clean_stack": -0.08}], "distances_across_the_defect_angstrom": {"Si104–Si84": 2.79, "Si84–Si82": 3.78, "Si104–Si82": 3.87, "Si104–Si102": 3.88, "Si84–Si102": 3.9, "Si82–Si102": 4.21}, "largest_move_of_a_host_atom_angstrom": {"within 5 Å": 0.56, "beyond": 0.21}, "hirshfeld_spins": {"Si102": 0.49, "Si82": -0.48}, "localised_orbitals": [{"eV": -0.11, "spin": "up", "filling": 1.0, "share_on_the_near_atoms": 0.51, "largest_shares": {"Si102": 0.26, "Si114": 0.05, "Si109": 0.04, "Si110": 0.04}}, {"eV": -0.09, "spin": "down", "filling": 1.0, "share_on_the_near_atoms": 0.48, "largest_shares": {"Si82": 0.23, "Si88": 0.04, "Si65": 0.03}}, {"eV": 1.05, "spin": "up", "filling": 0.0, "share_on_the_near_atoms": 0.68, "largest_shares": {"Si82": 0.3, "Si104": 0.08, "Si84": 0.06}}, {"spin": "down", "filling": 0.0, "share_on_the_near_atoms": 0.65, "largest_shares": {"Si102": 0.26, "Si84": 0.08, "Si104": 0.07, "Si75": 0.04}}, {"eV": 1.26, "spin": "up", "filling": 0.0, "share_on_the_near_atoms": 0.58, "largest_shares": {"Si84": 0.15, "Si104": 0.1, "Si82": 0.08, "Si75": 0.07}}], "included_correction_for_periodic_images_eV": 0.0}], "passivated_in_HSE06": [{"charge": "0", "net_spin_moment_mu_B": 0, "atoms": [{"atom": "H237", "bonds_angstrom": {"Si104": 1.474}, "iao_charge": -0.09}, {"atom": "H238", "bonds_angstrom": {"Si84": 1.475}, "iao_charge": -0.09}, {"atom": "H239", "bonds_angstrom": {"Si82": 1.477}, "iao_charge": -0.09}, {"atom": "H240", "bonds_angstrom": {"Si102": 1.479}, "iao_charge": -0.09}, {"atom": "Si104", "bonds_angstrom": {"H237": 1.474, "Si97": 2.326, "Si112": 2.327, "Si113": 2.341}, "bond_angles_degrees": [103.2, 105.0, 106.5, 111.5, 113.2, 117.3], "iao_charge": 0.02, "iao_charge_in_the_clean_stack": -0.08}, {"atom": "Si84", "bonds_angstrom": {"H238": 1.475, "Si77": 2.344, "Si75": 2.37, "Si96": 2.375}, "bond_angles_degrees": [102.4, 105.5, 106.8, 109.7, 113.5, 118.2], "iao_charge": 0.11, "iao_charge_in_the_clean_stack": 0.01}, {"atom": "Si82", "bonds_angstrom": {"H239": 1.477, "Si91": 2.335, "Si76": 2.346, "Si74": 2.349}, "bond_angles_degrees": [104.4, 106.2, 108.7, 111.6, 111.6, 113.7], "iao_charge": 0.1, "iao_charge_in_the_clean_stack": 0.01}, {"atom": "Si102", "bonds_angstrom": {"H240": 1.479, "Si110": 2.347, "Si111": 2.361, "Si95": 2.371}, "bond_angles_degrees": [97.6, 97.9, 106.8, 112.9, 115.9, 124.8], "iao_charge": 0.03, "iao_charge_in_the_clean_stack": -0.08}], "distances_across_the_defect_angstrom": {"Si84–Si82": 4.14, "Si104–Si84": 4.17, "Si84–Si102": 4.29, "Si104–Si82": 4.29, "Si82–Si102": 4.33, "Si104–Si102": 4.35}, "new_bonds_angstrom": {"Si82–H239": 1.48, "Si84–H238": 1.47, "Si102–H240": 1.48, "Si104–H237": 1.47}, "largest_move_of_a_host_atom_angstrom": {"within 5 Å": 0.26, "beyond": 0.07}, "included_correction_for_periodic_images_eV": 0.0, "near_atoms_angstrom": {"H237": [0.14, 0.97, 0.53], "H238": [0.83, -0.11, -0.77], "H239": [-0.91, -0.09, -0.78], "H240": [-0.06, -0.73, 1.08], "Si104": [0.02, 2.2, 1.34], "Si84": [2.04, 0.03, -1.6], "Si102": [0.01, -2.15, 1.49], "Si82": [-2.09, -0.04, -1.66], "Si95": [-0.03, -3.74, -0.28], "Si96": [3.85, 0.13, -0.06], "Si91": [-3.91, -0.09, -0.19], "Si112": [-2.01, 2.28, 2.47], "Si113": [1.87, 2.07, 2.77], "Si97": [-0.05, 3.97, -0.16], "Si77": [1.86, 1.93, -2.95], "O207": [1.63, 0.65, 3.61], "Si75": [1.9, -1.85, -3.04], "Si76": [-1.99, 1.92, -2.94], "Si74": [-2.01, -1.96, -3.0], "Si110": [-2.08, -2.68, 2.42], "Si111": [2.09, -2.74, 2.42], "Si107": [3.8, -1.95, 1.02], "Si86": [1.83, -3.77, -1.74], "O224": [-2.38, -1.67, 3.69], "O223": [-0.3, -0.81, 4.97]}}], "hydrogen's_vibrations_in_r²SCAN": {"charge": "0", "stretches_with_only_that_bond's_atoms_moving_per_cm": [{"bond": "Si102–H240", "length_angstrom": 1.479, "with_H": {"harmonic": 2237, "anharmonic_fundamental": 2161}, "with_D": {"harmonic": 1609, "anharmonic_fundamental": 1570}}], "harmonic_modes_of_its_H_with_all_other_atoms_held_per_cm": [518, 523, 545, 584, 604, 627, 631, 674, 2202, 2222, 2230, 2253], "their_zero_point_energy_eV": {"H": 0.844, "D": 0.597}}, "higher_forms_with_the_passivant": {"charge 0": {"r²SCAN": [{"eV_higher": 1.38, "net_spin_moment_mu_B": 0, "new_bonds_angstrom": {"Si84–H238": 1.47, "Si102–H240": 1.73, "Si104–H237": 1.48, "Si111–H240": 1.58}, "broken_bonds_angstrom": {"Si102–Si111": 3.07}}, {"eV_higher": 1.9, "net_spin_moment_mu_B": 0, "new_bonds_angstrom": {"Si82–H239": 1.51, "Si102–H238": 1.47, "Si102–H240": 1.63, "Si104–H237": 1.49, "Si111–H240": 1.64}, "broken_bonds_angstrom": {"Si102–Si111": 3.0}}]}}, "run_times": ["r²SCAN relaxation in our DFT code, 93 runs (235 to 237 atoms): 60 to 2,539 s each on 16 vCPUs (AMD EPYC, AMD EPYC 9755, AMD EPYC 9R45, Intel Xeon, Intel Xeon 6975P-C).", "search of the defect's forms with the learned potential PET-MAD, 6 runs (235 to 239 atoms): 259 to 489 s each on 16 vCPUs (AMD EPYC, Intel Xeon).", "r²SCAN single point with a search for lower states in our DFT code, 11 runs (235 to 237 atoms): 93 to 766 s each on 16 vCPUs (AMD EPYC, Intel Xeon).", "r²SCAN rough single points on the proposed forms in our DFT code, 14 runs (235 to 239 atoms): 22 to 387 s each on 16 vCPUs (AMD EPYC, Intel Xeon, Intel Xeon 6975P-C).", "relaxations with a learned potential, and not DFT, 20 runs (235 to 239 atoms): 5 to 19 s each on one shared H100.", "HSE06 relaxation in our DFT code, 4 runs (236 to 237 atoms): 244 to 1,183 s each on 16 vCPUs (AMD EPYC, Intel Xeon).", "HSE06 single point with a search for lower states in our DFT code (236 atoms): 29 s on one H200.", "HSE06 relaxation in our DFT code, 11 runs (235 to 239 atoms): 16 to 26 s each on one H100.", "HSE06 single point with a search for lower states in our DFT code, 7 runs (235 to 239 atoms): 30 to 45 s each on one H100.", "HISS single point with a search for lower states in our DFT code, 7 runs (235 to 239 atoms): 44 to 80 s each on one H100.", "HISS single point with a search for lower states in our DFT code (236 atoms): 48 s on one H200.", "TASK single point with a search for lower states in our DFT code, 6 runs (235 atoms): 12 to 18 s each on one H100.", "TASK single point with a search for lower states in our DFT code (236 atoms): 90 s on 16 vCPUs (AMD EPYC).", "r²SCAN relaxation in our DFT code, 13 runs (239 atoms): 11 to 19 s each on one H100.", "r²SCAN single point with a search for lower states in our DFT code (239 atoms): 18 s on one H100.", "r²SCAN displacements of hydrogen in our DFT code (239 atoms): 1,048 s on 16 vCPUs (AMD EPYC 9755).", "HSE06 single point with a search for lower states in our DFT code, 3 runs (237 atoms): 713 to 1,080 s each on 32 vCPUs (Intel Xeon)."]}